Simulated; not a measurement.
{"formula": "GdSb", "space_group": "Fm-3m", "property": "magnetic ground state among collinear orders", "method": {"name": "r²SCAN+rVV10", "program": "dft", "known_error": "On compounds whose moments are Gd's in our tests, it told rightly whether a magnet has a net moment or is an antiferromagnet in 74 of 88, and gave a net moment to 14 of the 68 antiferromagnets. Its competing phases and elements may have used one too. Put on one zero, their energies agreed within 0.13 meV per atom in nine of ten, but about one magnetic run in fifty ended in another state."}, "notes": ["The moments are spins alone, and a site's is that within a sphere whose radius is about 0.4 of its atom's shortest bond.", "The values with spin–orbit coupling rest on a further run, with no atom moved and the spins started along c. All the others leave it out."], "caution": "Some of these results are doubtful; see the notes after them.", "values": {"magnetic_order": "antiferromagnetic", "kind_of_order_is_decided_in_this_method": true, "net_moment_μB_per_formula_unit": 0.0, "site_moments_μB": {"Gd": [7.08, -7.08]}, "with_spin_orbit": {"sizes_of_spin_moments_μB": {"Gd": 7.06}}, "without_it_on_the_same_k_points": {"sizes_of_spin_moments_μB": {"Gd": 7.08}}, "list_of_orders": [{"order": "the ground state's order (spins opposed in half of the Gd–Gd pairs at 4.41 Å and all at 6.24 Å)", "energy_meV_per_magnetic_atom": -8.4}, {"order": "spins opposed in 2/3 of the Gd–Gd pairs at 4.41 Å and 1/3 at 6.24 Å", "energy_meV_per_magnetic_atom": -0.6}, {"order": "parallel spins", "energy_meV_per_magnetic_atom": 0}, {"order": "spins opposed in 2/3 of the Gd–Gd pairs at 4.41 Å and none at 6.24 Å", "energy_meV_per_magnetic_atom": 0.8}]}, "structure": {"cell": {"a": 6.236}, "sites": [["Gd", "4a", 0, 0, 0], ["Sb", "4b", 0.5, 0.5, 0.5]], "relaxed_in": "r²SCAN+rVV10", "starting_structure": "a measured one from the Crystallography Open Database"}, "measured": ["The measured magnetic order is antiferromagnetic, in a type-II pattern, with spins alternating along [111], at low temperature (quoted by Larson and Lambrecht, arXiv:cond-mat/0604374, 2006).", "A real order can be non-collinear, or repeat over a longer distance than any of the few arrangements that are calculated."], "ground_state": {"method": "r²SCAN+rVV10", "program": "dft", "energy_above_hull_meV_per_atom": 0}, "notes_on_the_results": {"notes": ["By their coarse meshes of k-points, the list's energies can be several meV off.", "Spins are opposed in half of the Gd–Gd pairs at 4.41 Å and in all at 6.24 Å. The spins form alternating (111) layers, 3.6 Å apart.", "This is the lowest state found from four collinear starts. The list's distances and energies, per Gd, are from rougher runs with fewer k-points, on the structure relaxed from parallel spins. With the two compared states relaxed and with the full k-points, this state lies 8.4 meV per Gd below parallel spins.", "r²SCAN+rVV10 can choose the wrong magnetic order in a metal."]}}